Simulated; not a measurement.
{"series": "Scattering at the faces of Ru (hcp), with one adsorbed F in the cell", "what_changes": "the face", "about": "These values are gathered from the members' own records, and the series may have further members that aren't given here. A pair of members is compared in the methods that have both. The methods disagree on it if two put it in opposite orders, each by more than any stated margin, and it's otherwise too close to tell if one is within that margin. Signs are counted likewise. A percentage is null where the mean size is within the margin. Agreement between methods doesn't show that they're right.", "quantities": [{"quantity": "the defect's cross-section, in Å²", "methods_and_checks": ["Plane-wave PAW DFT in the DFT code gave the probabilities with which the face reflects each Bloch state at the Fermi level of a half-infinite crystal into each other one. Boltzmann's equation then gave what that costs a current along the face, with the crystal's own band velocities and one mean free path for all states. Nothing is fitted. Structures were relaxed in r²SCAN (with rVV10 under a sheet), in cells about 1 nm wide, but for steps and ordered layers. A learned potential first relaxed any defects and roughness, and annealed or melted any cover that was laid at random, which may have ordered. All methods share those structures. Faces and their endings were chosen by their geometry, and not by their energies. drift_lost is 0 for a face that keeps every electron's velocity along it, and 1 for a diffuse one, and it passes 1 where electrons are turned back. One minus it is the specularity that gives a thick film the same resistivity under Fuchs' boundary condition on this crystal's own Fermi surface. That isn't the one that the free-electron formula would fit, nor the share that keeps its wavevector. The added resistivity times the thickness is for one such face on a film that is much thicker than the mean free path, and doesn't depend on that path. Both are means over the current's directions in the face, unless one is named. A point defect's cross-section is the rise in drift_lost over the flat bare face's, times the area for each defect. The atoms are frozen. Left out are roughness on scales beyond the cell, any conduction by surface states or by a covering layer itself, collisions while an electron lingers at the face, and a thin film's own quantised bands. This method missed its lab check. The main method differed from 14 measured rises in resistivity of thin single-crystal films, of 6 elemental metals, by a factor of 1.8 on average (all too low), with a guessed roughness or cover and the other face diffuse. In the one magnet it was over fourfold too low. It differed from 12 measured effects of covering or roughening a face by a factor of 2.0 on average, and on differences between one metal's covers did hardly better than predicting none. Nearly all of those measurements are from one laboratory. No compound has a firm check. Earlier calculations of scattering at faces missed too. For adsorbates in eight small cells, a cutoff of 570 eV, a thicker slab and a denser self-consistent mesh each moved drift_lost by at most 1.5%, four times the summed k-points by at most 3% (but one bare face's by 7%), and a deeper and finer relaxation by at most 6%. Cells 1.5 times as wide moved it by at most 3% for four rough faces and by +13% for an oxidised one, and raised four lone adsorbates' cross-sections by 0 to 23%. A smearing of 0.2 eV can itself change a face's reflections. Quantum wave packets, in tight-binding models fitted to DFT, were run on wide unrelaxed films 4 to 10 nm thick, with a lifetime of 15 fs. Their rise over the bulk's resistivity was the following multiple of this model's for the same finite film: 1.07 to 1.4 for rough Cu(111) and Cu(100), 1.4 to 1.6 for rough Rh(111), 1.6 to 2.4 for rough Mo(100), 0.8 to 0.9 for flat Cu(111), 1.2 to 1.3 for flat Rh(111), and 1.6 to 1.9 for flat Mo(100). On flat Cu(100) they gave a rise of 2 to 4%, where this model gives under 0.5%."], "members": [{"member": "Ru(0001)", "note": "It has one in each 101 Å².", "r²SCAN": 11.7, "PBEsol": 11.8, "LAK": 12.0}, {"member": "Ru(10-10), ending in Ru that lies 0.78 Å above the next layer", "note": "It has one in each 92 Å².", "r²SCAN": 13.7, "PBEsol": 13.8, "LAK": 13.7}, {"member": "Ru(10-11), ending in Ru that lies 0.34 Å above the next layer", "note": "It has one in each 105 Å².", "r²SCAN": 9.8, "PBEsol": 10.0, "LAK": 10.0}, {"member": "Ru(11-20)", "note": "It has one in each 80 Å².", "r²SCAN": 7.3, "PBEsol": 7.3, "LAK": 6.8}], "agreement": {"margin": 1.5, "all methods": {"on_each_member's_sign": {"agree": 4, "disagree": 0}, "on_each_pair's_order": {"agree": 6, "disagree": 0}}, "PBEsol against r²SCAN": {"on_each_member's_sign": {"agree": 4, "disagree": 0}, "on_each_pair's_order": {"agree": 6, "disagree": 0}, "mean_difference": 0.1, "mean_absolute_difference_as_percent_of_the_mean_size": 0.9, "mean_absolute_difference_in_changes_between_members_as_percent_of_their_mean_size": 2.8}, "LAK against r²SCAN": {"on_each_member's_sign": {"agree": 4, "disagree": 0}, "on_each_pair's_order": {"agree": 6, "disagree": 0}, "mean_difference": 0.0, "mean_absolute_difference_as_percent_of_the_mean_size": 2.4, "mean_absolute_difference_in_changes_between_members_as_percent_of_their_mean_size": 12.3}}}, {"quantity": "the rise in resistivity times thickness for one defect on each nm², in µΩ cm nm", "methods_and_checks": ["Plane-wave PAW DFT in the DFT code gave the probabilities with which the face reflects each Bloch state at the Fermi level of a half-infinite crystal into each other one. Boltzmann's equation then gave what that costs a current along the face, with the crystal's own band velocities and one mean free path for all states. Nothing is fitted. Structures were relaxed in r²SCAN (with rVV10 under a sheet), in cells about 1 nm wide, but for steps and ordered layers. A learned potential first relaxed any defects and roughness, and annealed or melted any cover that was laid at random, which may have ordered. All methods share those structures. Faces and their endings were chosen by their geometry, and not by their energies. drift_lost is 0 for a face that keeps every electron's velocity along it, and 1 for a diffuse one, and it passes 1 where electrons are turned back. One minus it is the specularity that gives a thick film the same resistivity under Fuchs' boundary condition on this crystal's own Fermi surface. That isn't the one that the free-electron formula would fit, nor the share that keeps its wavevector. The added resistivity times the thickness is for one such face on a film that is much thicker than the mean free path, and doesn't depend on that path. Both are means over the current's directions in the face, unless one is named. A point defect's cross-section is the rise in drift_lost over the flat bare face's, times the area for each defect. The atoms are frozen. Left out are roughness on scales beyond the cell, any conduction by surface states or by a covering layer itself, collisions while an electron lingers at the face, and a thin film's own quantised bands. This method missed its lab check. The main method differed from 14 measured rises in resistivity of thin single-crystal films, of 6 elemental metals, by a factor of 1.8 on average (all too low), with a guessed roughness or cover and the other face diffuse. In the one magnet it was over fourfold too low. It differed from 12 measured effects of covering or roughening a face by a factor of 2.0 on average, and on differences between one metal's covers did hardly better than predicting none. Nearly all of those measurements are from one laboratory. No compound has a firm check. Earlier calculations of scattering at faces missed too. For adsorbates in eight small cells, a cutoff of 570 eV, a thicker slab and a denser self-consistent mesh each moved drift_lost by at most 1.5%, four times the summed k-points by at most 3% (but one bare face's by 7%), and a deeper and finer relaxation by at most 6%. Cells 1.5 times as wide moved it by at most 3% for four rough faces and by +13% for an oxidised one, and raised four lone adsorbates' cross-sections by 0 to 23%. A smearing of 0.2 eV can itself change a face's reflections. Quantum wave packets, in tight-binding models fitted to DFT, were run on wide unrelaxed films 4 to 10 nm thick, with a lifetime of 15 fs. Their rise over the bulk's resistivity was the following multiple of this model's for the same finite film: 1.07 to 1.4 for rough Cu(111) and Cu(100), 1.4 to 1.6 for rough Rh(111), 1.6 to 2.4 for rough Mo(100), 0.8 to 0.9 for flat Cu(111), 1.2 to 1.3 for flat Rh(111), and 1.6 to 1.9 for flat Mo(100). On flat Cu(100) they gave a rise of 2 to 4%, where this model gives under 0.5%."], "members": [{"member": "Ru(0001)", "note": "It has one in each 101 Å².", "r²SCAN": 0.84, "PBEsol": 0.84, "LAK": 0.86}, {"member": "Ru(10-10), ending in Ru that lies 0.78 Å above the next layer", "note": "It has one in each 92 Å².", "r²SCAN": 0.92, "PBEsol": 0.93, "LAK": 0.93}, {"member": "Ru(10-11), ending in Ru that lies 0.34 Å above the next layer", "note": "It has one in each 105 Å².", "r²SCAN": 0.89, "PBEsol": 0.91, "LAK": 0.9}, {"member": "Ru(11-20)", "note": "It has one in each 80 Å².", "r²SCAN": 0.56, "PBEsol": 0.57, "LAK": 0.52}], "agreement": {"margin": 0.2, "all methods": {"on_each_member's_sign": {"agree": 4, "disagree": 0}, "on_each_pair's_order": {"agree": 3, "disagree": 0, "too_close_to_tell": 3}}, "PBEsol against r²SCAN": {"on_each_member's_sign": {"agree": 4, "disagree": 0}, "on_each_pair's_order": {"agree": 3, "disagree": 0, "too_close_to_tell": 3}, "mean_difference": 0.01, "mean_absolute_difference_as_percent_of_the_mean_size": 1.2, "mean_absolute_difference_in_changes_between_members_as_percent_of_their_mean_size": null}, "LAK against r²SCAN": {"on_each_member's_sign": {"agree": 4, "disagree": 0}, "on_each_pair's_order": {"agree": 3, "disagree": 0, "too_close_to_tell": 3}, "mean_difference": 0.0, "mean_absolute_difference_as_percent_of_the_mean_size": 2.5, "mean_absolute_difference_in_changes_between_members_as_percent_of_their_mean_size": null}}}]}